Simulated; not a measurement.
{"formula": "Ca2FeAsO6", "space_group": "P4mm", "property": "effective masses", "method": {"name": "r²SCAN+U without spin–orbit coupling or phonons, as the bare bands' conductivity masses, averaged over each edge's carriers at 300 K", "program": "The DFT code and BoltzTraP2 26.3.1"}, "notes": ["A carrier's mass is the harmonic mean over directions.", "The distance to the next band is the least at one k-point, among the states within 0.1 eV of the edge.", "The moments are held in their order, which a real crystal may have lost at 300 K. Another order, even of nearly the same energy, can halve or double a heavy mass.", "Values are capped at 50 mₑ. A heavier mass is only rough, and the interpolation's noise can make it far too light.", "These masses can depend strongly on the U, and with the same U two codes differed by a quarter in one of our tests. Real carriers in such a crystal may hop as small polarons, which are left out.", "The remaining notes are on the crystal's structure and ground state.", "In our tests on oxides, the gap in r²SCAN with a U missed measured ones by 0.5 eV on average, and was about as often too wide as too narrow.", "r²SCAN+U can choose the wrong magnetic order, or give one to a crystal that really has none."], "caution": "Some of these results are doubtful; see the notes after them.", "values": {"electron_mass_mₑ": 6.5, "electron_masses_by_direction_mₑ": {"in the ab plane": 6.2, "along c": 7.3}, "electron_density_of_states_mass_mₑ": 11, "effective_density_of_conduction_states_at_300_K_per_cm3": 9e+20, "distance_to_the_next_conduction_band_of_its_spin_eV": 0.01, "hole_mass_mₑ": 1.5, "hole_masses_by_direction_mₑ": {"in the ab plane": 0.97, "along c": "over 50"}, "hole_density_of_states_mass_mₑ": 3.8, "effective_density_of_valence_states_at_300_K_per_cm3": 1.8e+20, "distance_to_the_next_valence_band_of_its_spin_eV": 0.48}, "structure": {"cell": {"a": 5.131, "c": 4.551}, "sites": [["Ca", "2c", 0.5, 0, 0], ["Fe", "1a", 0, 0, 0.4586], ["As", "1b", 0.5, 0.5, 0.4426], ["O", "1a", 0, 0, 0.862], ["O", "1b", 0.5, 0.5, 0.8179], ["O", "4d", 0.2627, 0.2627, 0.3371]], "relaxed_in": "r²SCAN+U (U = 2.5 eV on Fe)", "starting_structure": "a calculated one from the Alexandria database"}, "ground_state": {"method": "r²SCAN+U", "program": "dft", "energy_above_hull_meV_per_atom": 126, "magnetic_order": "antiferromagnetic"}, "notes_on_the_results": {"notes": ["Holes: 0.97 mₑ in the ab plane and 640 along c, with a harmonic mean of 1.46. Their density-of-states mass, with all bands and valleys, is 3.76 mₑ. At the edge's own wavevector, the next band of its spin lies 0.66 eV lower. Among the states within 0.1 eV of the edge, that vertical distance falls to about 0.48 eV.", "The magnetic cell is twice as large as the crystal's primitive cell. That folds the bands, so the next band can be the same one, brought from another wavevector."], "on_the_method": {"known_error": "We have no test on magnets or on bands as narrow as its electrons', whose masses depend strongly on the functional and the U, and whose real carriers often hop as small polarons."}}, "run_times": {"this_property": ["r²SCAN+U single point with band energies, 6 runs (20 atoms, 192 k-points, spin-polarised): from 12 s (bands at 1 k-point) to 1.9 min (bands at 320 k-points) on 16 vCPUs (AMD EPYC), summing to 6.2 min.", "BoltzTraP2, band interpolation and Boltzmann transport (20 atoms, 12 bands, 381 irreducible k-points): 9 s on 4 vCPUs (AMD EPYC).", "Together these used 1.7 vCPU-hours."]}}